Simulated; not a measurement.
{"formula": "Cs2CdZnCl6", "space_group": "Fm-3m", "property": "refractive index and optical absorption", "method": {"name": "r²SCAN+rVV10 by independent particles, moved to HSE06's gap, without excitons, local fields, phonons or spin–orbit coupling", "program": "dft", "known_error": "In our tests on 54 crystals with direct gaps over 1.2 eV, it missed the refractive index measured below the gap by 3% on average, while Abbe numbers were about a quarter too high, and absorption near the edge was often only half the measured."}, "notes": ["The onsets share the error of HSE06's gap. In our tests on 31 oxides and halides of Zn, Cd, Ga, In, Ge, Sn or Sb, HSE06's gap was nearly always narrower than the measured one, by 0.55 eV on average.", "The remaining notes are on the crystal's structure and ground state.", "The gap of a halide in r²SCAN+rVV10 is typically 25 to 35% too narrow, by our tests."], "values": {"refractive_index_at_long_wavelengths": 1.83, "electronic_permittivity": 3.36, "refractive_index_at_589_nm": 1.87, "abbe_number": 29, "onset_of_direct_absorption_at_1_per_μm_eV": 3.53, "onset_above_band_gap_eV": 0.4, "onset_of_direct_absorption_at_10_per_μm_eV": 5.71, "direct_absorption_at_589_nm_per_μm": 0, "efficiency_of_an_ideal_solar_cell_0.5_μm_thick_by_direct_absorption_percent": 1.0}, "structure": {"cell": {"a": 10.182}, "sites": [["Cs", "8c", 0.25, 0.25, 0.25], ["Cd", "4a", 0, 0, 0], ["Zn", "4b", 0.5, 0.5, 0.5], ["Cl", "24e", 0.2577, 0, 0]], "relaxed_in": "r²SCAN+rVV10", "starting_structure": "a calculated one from the Alexandria database"}, "ground_state": {"method": "r²SCAN+rVV10", "program": "dft", "energy_above_hull_meV_per_atom": 21, "magnetic_order": "none"}, "notes_on_the_results": {"notes": ["Every transition is moved up by 0.76 eV, which makes the least direct gap 3.13 eV, as in HSE06. That is also its band gap.", "The transition across r²SCAN+rVV10's least direct gap, at Γ, is forbidden or nearly so: its Kane energy 2|p|²/m is under 0.01 eV. The first transition at that point whose mean Kane energy is 1 eV or more lies 0.38 eV higher.", "Direct absorption that is under 1 per μm, but can still matter in a thick piece, begins at the least direct gap of 3.13 eV.", "Up to 10 eV, the mean ε₂, smoothed by 0.1 eV, has peaks of 2.6 at 7.0 eV and 4.4 at 9.4 eV.", "Sunlight (AM1.5G) offers 1.2 mA/cm² above the band gap of 3.13 eV, of which a film 500 nm thick on a mirror, with no reflection at its front, absorbs 0.4. With only the radiative loss of a perfect absorber with that gap, a film's efficiency would be 1.0%."]}, "run_times": {"this_property": ["HSE06 single point (10 atoms, 4×4×4 k-mesh): 19 s on 16 vCPUs (Intel Xeon).", "r²SCAN+rVV10 single point with independent-particle optics (10 atoms, 4×4×4 k-mesh, 94 bands, k·p interpolation between the k-points): 30 s on 4 vCPUs (Intel Xeon).", "r²SCAN+rVV10 single point with independent-particle optics (10 atoms, 4×4×4 k-mesh, 1 k-point for the optics, 19 empty bands): 21 s on 4 vCPUs (Intel Xeon).", "Together these used 8.5 vCPU-minutes."]}}